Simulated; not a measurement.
{"formula": "La2RuRh4B4", "space_group": "Fmmm", "property": "optical response and colour of a metal", "method": {"name": "r²SCAN", "program": "dft", "known_error": "In our tests on 21 metals, its reflectance near 633 nm missed the measured one by 4 percentage points in the median, but by 19 to 28 in copper, TiN and AuAl₂, and in an earlier test by 38 in VN."}, "notes": ["The spectrum is that of independent particles, without local fields or spin–orbit coupling. The free electrons' damping isn't calculated, but taken as 0.1 eV. The transitions between bands are smeared by 0.1 eV, and their lifetimes, which would smooth peaks and dips, are left out.", "A reflectance is a flat surface's at normal incidence, and the colour is that of its mirror reflection in daylight. They and ε are means over polarisations. The film is free-standing and has that mean ε, and the sunlight is AM1.5G. The sphere is far smaller than the wavelength, and a value for a range is a mean over photon energy.", "r²SCAN misplaces the f levels of La, so the transitions from or to them are unreliable.", "The lowest plasmon is taken as the first energy at which ε₁ rises through zero with an ε₂ under 2, or under 5 if that zero is sharp. The strongest peak of energy loss can lie far higher. Over 8 eV ε₁ often grazes zero, so the plasmon can be many eV wide, and another zero could have counted. Its energy hasn't been tested against measurement."], "structure": {"cell": {"a": 5.494, "b": 10.084, "c": 11.296}, "sites": [["La", "8i", 0, 0, 0.3577], ["Ru", "4a", 0, 0, 0], ["Rh", "8e", 0.25, 0.25, 0], ["Rh", "8f", 0.25, 0.25, 0.25], ["B", "16m", 0, 0.1608, 0.1286]], "relaxed_in": "r²SCAN", "starting_structure": "a calculated one, made by putting other elements into a structure from the Materials Project or the Crystallography Open Database and relaxing it with the learned potential PET-OMat"}, "values": {"unscreened_plasma_energy_of_free_electrons_eV": 2.64, "least_unscreened_plasma_energy_over_polarisations_eV": 2.32, "polarisation_of_plasmon_and_onset": "along b", "lowest_plasmon_eV": 12.87, "interband_onset_eV": null, "reflectance_percent": {"450 nm": 47, "550 nm": 54, "633 nm": 55, "650 nm": 55}, "permittivity_at_633_nm": {"ε1": 5.5, "ε2": 27}, "interband_ε2": {"0.5 eV": 22, "0.75 eV": 30, "1 eV": 38, "1.25 eV": 36, "1.5 eV": 21, "2 eV": 26, "3 eV": 14, "5 eV": 9.0}, "colour_CIELAB": {"L*": 78, "a*": 0, "b*": 7, "C*": 7}, "sunlight_absorbed_by_an_opaque_piece_percent": 46, "daylight_through_a_10_nm_film_percent": 21, "width_of_hyperbolic_range_eV": 0.0, "absorption_of_a_small_sphere_in_water_um2_per_um3": {"400 to 700 nm": 14, "700 to 1350 nm": 4.2}, "mean_interband_ε2_from_800_to_2500_nm": 31}, "ground_state": {"method": "r²SCAN", "program": "dft", "energy_above_hull_meV_per_atom": 0, "magnetic_order": "none"}, "notes_on_the_results": {"notes": ["The free electrons' plasma energy is 2.64 eV (2.5 along a, 3.0 along b and 2.3 along c). The plasmon is given for light polarised along b, where the crystal conducts best. That polarisation's ε₁ first rises through zero at 0.40 eV, but with an ε₂ of 30 that is too damped to count as a plasmon. The lowest zero that is sharp, or has little loss, is the plasmon at 12.87 eV.", "Up to 8 eV, the mean ε₂ of the transitions between bands has local peaks of 39 at 1.1 eV and 27 at 1.9 eV. For light polarised along b, the ε₂ of the transitions between bands is already over 1 at 0.3 eV, the lowest energy that is looked at, so no onset is given. A clear window, in which it stays under 1 just above the plasmon, is looked for only where the plasmon lies under 5 eV.", "At 633 nm, depending on the polarisation, it reflects 57% along a, 53% along b and 57% along c, a contrast of 4 points.", "The absorption of a small sphere of it in water has no strong, clear peak between 0.5 and 5 eV, but rises to 52 μm² per μm³ by 5 eV. The sphere's plasmon needs ε₁ near −3.5 and a small ε₂.", "From 4.85 eV to 6.07 eV, ε₁ is negative for one polarisation and positive for another, and that is the widest of several such stretches. But to count as hyperbolic it has to be larger in size than ε₂ in both, and no such range is 0.05 eV wide. Within that stretch it comes nearest at 5.36 eV, where ε is −1.1 + 8.6i along a, 0.02 + 7.3i along b and 1.0 + 7.8i along c."]}, "run_times": {"this_property": ["r²SCAN single point with independent-particle optics (11 atoms, 8×8×8 k-mesh, 158 bands, k·p interpolation between the k-points): 3.1 min on 4 vCPUs (AMD EPYC)."]}}